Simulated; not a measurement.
{"formula": "Sr2PtCu3Ga4", "space_group": "P-4m2", "property": "relaxed structure and formation energy", "method": {"name": "r²SCAN", "program": "dft", "known_error": "On alloys and other crystals with few anions or none in our tests, it missed measured formation enthalpies by 0.05 eV per atom and volumes by 1.5% on average. Its competing phases and elements may have used any of our builds. Put on one zero, their energies agreed within 0.13 meV per atom in nine of ten, but about one magnetic run in fifty ended in another state."}, "notes": ["A learned potential took the relaxation's first steps, and DFT finished it. No distortion of lower symmetry was looked for, except any that an order of spins or orbitals brings, so the crystal may be unstable against one.", "The values with spin–orbit coupling rest on a further run, with no atom moved. All the others leave it out.", "The hull is built from a list of measured and predicted phases of these elements, in the same method. Most of those were relaxed by a learned potential and then loosely by DFT, which in a few left the potential's cell as it was.", "In our tests the cohesive energies of 22 transition metals missed by 0.4 eV per atom on average, and a compound carries its elements' errors in proportion.", "The states at the Fermi level are averaged over about 0.1 eV.", "A label such as Cu1 counts that element's sites, in the structure's order.", "The formation energy is relative to fcc Sr (ferromagnetic in r²SCAN, unlike the real metal; the moments lower that metal by about 8 meV per Sr atom), fcc Pt, fcc Cu and α-Ga.", "Our list of phases has no other structure of this formula, so none was compared."], "structure": {"cell": {"a": 4.25, "c": 10.499}, "sites": [["Sr", "2g", 0, 0.5, 0.2515], ["Pt", "1a", 0, 0, 0], ["Cu", "1b", 0.5, 0.5, 0], ["Cu", "2g", 0, 0.5, 0.6293], ["Ga", "1c", 0.5, 0.5, 0.5], ["Ga", "1d", 0, 0, 0.5], ["Ga", "2g", 0, 0.5, 0.8735]], "relaxed_in": "r²SCAN", "before_relaxation": {"source": "a calculated one from the Alexandria database", "space_group": "P-4m2", "cell": {"a": 4.289, "c": 10.632}, "sites": [["Sr", "2g", 0, 0.5, 0.2519], ["Pt", "1a", 0, 0, 0], ["Cu", "1b", 0.5, 0.5, 0], ["Cu", "2g", 0, 0.5, 0.6309], ["Ga", "1c", 0.5, 0.5, 0.5], ["Ga", "1d", 0, 0, 0.5], ["Ga", "2g", 0, 0.5, 0.8718]]}}, "values": {"formation_energy_eV_per_atom": -0.459, "energy_above_hull_meV_per_atom": 56, "cohesive_energy_eV_per_atom": 3.69, "band_gap_eV": 0.0, "states_at_fermi_level_per_eV_per_atom": 0.45, "unenhanced_sommerfeld_coefficient_mJ_per_K2_per_mol_of_atoms": 1.05, "density_g_per_cm3": 7.35, "volume_Å3_per_atom": 18.96, "magnetic_order": "none", "formation_energy_with_spin_orbit_eV_per_atom": -0.453, "band_gap_with_spin_orbit_eV": 0.0, "states_at_fermi_level_with_spin_orbit_per_eV_per_atom": 0.44, "dimensions_of_bonding": 3, "is_polar": false, "nearest_neighbours_Å": {"Cu–Ga": 2.51, "Pt–Ga": 2.51, "Sr–Cu": 3.26}, "neighbours": {"Sr": "6 Cu (4 at 3.26 and 2 at 3.39 Å), 8 Ga (4 at 3.28 and 4 at 3.37 Å) and 2 Pt at 3.39 Å", "Pt": "4 Ga at 2.51 Å, 4 Cu at 3.01 Å and 4 Sr at 3.39 Å [distorted cuboctahedron]", "Cu1": "4 Ga at 2.51 Å, 4 Pt at 3.01 Å and 4 Sr at 3.39 Å [distorted cuboctahedron]", "Cu2": "5 Ga (4 at 2.52 and 1 at 2.56 Å) and 4 Sr at 3.26 Å", "Ga1 and Ga2": "4 Cu at 2.52 Å, 4 Ga at 3.01 Å and 4 Sr at 3.37 Å [distorted cuboctahedron]", "Ga3": "2 Pt at 2.51 Å, 3 Cu (2 at 2.51 and 1 at 2.56 Å) and 4 Sr at 3.28 Å"}, "lowest_mixture_of_other_formulas": [{"formula": "SrPtGa2", "space_group": "Cmcm", "share_of_atoms": 0.4, "formation_energy_eV_per_atom": -0.835, "structure_is_by_analogy": true}, {"formula": "SrGa2", "space_group": "P6/mmm", "share_of_atoms": 0.3, "formation_energy_eV_per_atom": -0.602, "structure_is_from": "the Materials Project"}, {"formula": "Cu", "share_of_atoms": 0.3}], "energy_above_that_mixture_meV_per_atom": 56}, "notes_on_the_results": {"notes": ["No lower state came from starting with parallel spins."]}, "run_times": {"relaxation_and_ground_state": ["The learned potential PET-MAD, first guess at the structure, which DFT may not use (10 atoms): 11 s on 4 vCPUs (AMD EPYC).", "r²SCAN single point, 5 runs (10 atoms): from 14 s (192 k-points, light settings) to 30 s (486 k-points) on 4 vCPUs (AMD EPYC), summing to 1.8 min.", "r²SCAN relaxation (10 atoms, 196 k-points, 6 steps): 32 s on 4 vCPUs (AMD EPYC).", "r²SCAN relaxation (10 atoms, 486 k-points, 4 steps): 21 s on 16 vCPUs (AMD EPYC).", "r²SCAN single point with band energies (10 atoms, 256 k-points, bands at 126 k-points): 17 s on 16 vCPUs (AMD EPYC).", "r²SCAN single point with density of states (10 atoms, 147 k-points, 1,176-point k-mesh for the density of states): 41 s on 4 vCPUs (AMD EPYC).", "r²SCAN+SOC single point with density of states (10 atoms, 147 k-points, 1,176-point k-mesh for the density of states): 44 s on 16 vCPUs (AMD EPYC).", "Together these used 35 vCPU-minutes."]}}